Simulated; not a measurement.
{"formula": "BaZnTe2O7", "space_group": "Ama2", "property": "lattice thermal conductivity", "of": {"temperature_K": 300}, "method": {"name": "the phonons' Boltzmann equation with three-phonon, four-phonon and isotope scattering, and wave-like tunnelling between branches, on forces from r²SCAN", "program": "The DFT code, phono3py 4.13 and FourPhonon 1.3, with our own scripts for the force constants", "known_error": "In our test of r²SCAN near 300 K on 44 crystals that are bonded in three dimensions, it lay typically 13% above single crystals' measured values and 50% above polycrystals', and one in ten was off by a factor of 2."}, "notes": ["The conductivity is a mean over directions, for the perfect lattice as it is at 0 K, whether or not that survives to this temperature.", "The force constants were fitted to the forces in 70 randomly displaced supercells, with Born charges found by perturbation theory with r²SCAN.", "The strongest bonds set the cubic forces' share, which says little of a loosely held atom.", "The carriers' medians are weighted by the heat that each mode carries, and that of the free path needn't be the product of the other two. These medians follow whichever modes still carry the heat, so more scattering can raise them.", "The carriers' speed along a direction is only its part that way, and the figures that name no direction are of the mean.", "Branches are counted from the lowest at each wavevector.", "The phonons' mesh has 294 wavevectors, and a listed mode's share of the heat is that of all its equivalent wavevectors together. The modes nearest Γ also stand for the longer waves that the mesh misses, so their shares, and those of the lowest frequencies, depend on the mesh.", "Tunnelling between branches is in the conductivity, and is left out of the shares of the heat and of the medians.", "The grains' walls are taken to scatter every phonon. The values by axis within one grain have the bulk crystal's tunnelling.", "An element's sites are numbered in the order in which the structure lists them.", "Wavevectors q are in the reciprocal axes of the conventional cell. After ≡ comes the shortest equivalent one.", "The values leave out spin–orbit coupling.", "The remaining notes are on the crystal's structure and ground state.", "The gap of an oxide of Zn, Cd, In or tetravalent Sn in r²SCAN is often half the real one."], "structure": {"cell": {"a": 5.56, "b": 15.405, "c": 7.323}, "sites": [["Ba", "4b", 0.25, 0.2105, 0], ["Zn", "4b", 0.25, 0.1152, 0.4838], ["Te", "4b", 0.25, 0.4223, 0.7385], ["Te", "4b", 0.25, 0.4266, 0.2547], ["O", "4a", 0, 0, 0.1287], ["O", "4b", 0.25, 0.3654, 0.4985], ["O", "4b", 0.25, 0.4841, 0.9669], ["O", "8c", 0.006, 0.1443, 0.6894], ["O", "8c", 0.0061, 0.3442, 0.8092]], "relaxed_in": "r²SCAN", "starting_structure": "a measured one from the Crystallography Open Database"}, "values": {"conductivity_W_per_m_K": 3.2, "conductivity_by_axis_W_per_m_K": {"a": 4.6, "b": 1.7, "c": 3.4}, "isotopically_pure_conductivity_W_per_m_K": 3.3, "conductivity_in_100_nm_grains_W_per_m_K": 2.5, "conductivity_by_axis_within_one_100_nm_grain_W_per_m_K": {"a": 3.7, "b": 1.1, "c": 2.5}, "frequency_below_which_heat_is_carried_in_100_nm_grains_cm-1": {"50%": 61, "90%": 273}, "percent_of_heat_by_the_lowest_three_branches_in_100_nm_grains": 60, "lattice_thermal_diffusivity_mm2_per_s": 1.4, "isochoric_heat_capacity_MJ_per_m3_K": 2.26, "heat_carriers": {"median_free_path_nm": 28, "median_speed_km_per_s": 2.5, "median_lifetime_ps": 9.4, "percent_of_heat_capacity_that_carries_half_the_heat": 0.8}, "heat_carriers_along_the_best_direction": {"median_speed_km_per_s": 2.1, "median_lifetime_ps": 7.5, "percent_of_heat_capacity_that_carries_half_the_heat": 0.91}, "heat_carriers_along_the_worst_direction": {"median_speed_km_per_s": 2.0, "median_lifetime_ps": 31, "percent_of_heat_capacity_that_carries_half_the_heat": 0.09}, "frequency_below_which_heat_is_carried_cm-1": {"50%": 54, "90%": 212}, "percent_of_heat_by_frequency_cm-1": {"0 to 50": 42, "50 to 100": 36, "100 to 150": 8, "150 to 200": 3, "200 to 250": 2, "250 to 300": 2, "300 to 350": 2, "350 to 400": 1, "over 400": 4}, "percent_of_heat_by_branch": {"1": 18, "2": 26, "3": 25, "4": 5, "5": 2, "6": 1, "7 to 66": 23}, "modes_that_carry_the_most_heat": [{"branch": 3, "at": "q = (0, 0, 1/7)", "equivalent_wavevectors": 2, "frequency_cm-1": 41, "speed_km_per_s": 6.0, "lifetime_ps": 24, "percent_of_heat": 4.2}, {"branch": 3, "at": "q = (1/7, 0, 0)", "equivalent_wavevectors": 2, "frequency_cm-1": 51, "speed_km_per_s": 5.3, "lifetime_ps": 20, "percent_of_heat": 3.8}, {"branch": 3, "at": "q = (0, 1/3, 0)", "equivalent_wavevectors": 2, "frequency_cm-1": 30, "speed_km_per_s": 4.0, "lifetime_ps": 40, "percent_of_heat": 3.6}, {"branch": 2, "at": "q = (1/7, 1/3, 1/7)", "equivalent_wavevectors": 8, "frequency_cm-1": 41, "speed_km_per_s": 3.4, "lifetime_ps": 15, "percent_of_heat": 3.1}, {"branch": 3, "at": "q = (1/7, 1/3, 0)", "equivalent_wavevectors": 4, "frequency_cm-1": 56, "speed_km_per_s": 5.0, "lifetime_ps": 12, "percent_of_heat": 3.1}, {"branch": 3, "at": "q = (0, 1/3, 1/7)", "equivalent_wavevectors": 4, "frequency_cm-1": 46, "speed_km_per_s": 5.2, "lifetime_ps": 12, "percent_of_heat": 3.0}, {"branch": 2, "at": "q = (1/7, 0, 1/7)", "equivalent_wavevectors": 4, "frequency_cm-1": 38, "speed_km_per_s": 3.4, "lifetime_ps": 23, "percent_of_heat": 2.8}, {"branch": 2, "at": "q = (0, 1/3, 1/7)", "equivalent_wavevectors": 4, "frequency_cm-1": 29, "speed_km_per_s": 2.9, "lifetime_ps": 36, "percent_of_heat": 2.8}], "heat_capacity_weighted_anharmonic_linewidth_percent_of_frequency": 2.5, "cubic_forces_at_classical_thermal_displacements_percent_of_harmonic": 14, "four_phonon_percent_of_heat_carrying_phonons_scattering": 9, "tunnelling_percent_of_conductivity": 11}, "ground_state": {"method": "r²SCAN", "program": "dft", "energy_above_hull_meV_per_atom": 0, "magnetic_order": "none"}, "notes_on_the_results": {"notes": ["The conductivity would be 10% higher without four-phonon scattering, and 1% lower in the relaxation-time approximation.", "Our own correction for the longest sound waves, which phono3py's mesh samples poorly, gives 14% of the conductivity.", "Tunnelling isn't calculated again for the mean values without four-phonon scattering, with one isotope of each element and in grains, but is held at 0.35 W/(m K).", "By the fitted force constants, the lowest optical mode at Γ is 61 cm⁻¹, moving the atoms mostly along c, with 67% of its kinetic energy on Te (50% on Te2 and 17% on Te1), 13% on O and 11% on Ba; and the lowest mode of the waves that double the cell, at the zone-boundary point q = (0, 0, 1) ≡ (0, 1, 0), is 37 cm⁻¹, moving the atoms mostly along a, with 55% of its kinetic energy on Te (29% on Te1 and 26% on Te2) and 30% on O (10% on O1). Under 40 cm⁻¹ the fit can be off by tens of cm⁻¹, and can hide a weak instability.", "A separate calculation of its harmonic spectrum, by frozen waves, found no imaginary mode at its own wavevectors."]}, "run_times": {"this_property": ["Drawing of randomly displaced supercells: 2 s on 4 vCPUs (Intel Xeon).", "r²SCAN single point, 64 runs: from 10 s (66 atoms, 6 k-points) to 31 s (110 atoms, 4 k-points) on 16 vCPUs (AMD EPYC), summing to 18 min.", "r²SCAN single point, 10 runs: from 19 s (88 atoms, 2 k-points) to 23 s (66 atoms, 4 k-points) on 4 vCPUs (AMD EPYC), summing to 3.5 min.", "r²SCAN DFPT permittivity and Born charges with their ground state (22 atoms, 48 k-points, further k-points of its own for the field's response): 41 s on 16 vCPUs (AMD EPYC).", "phono3py and FourPhonon, phonon Boltzmann transport with three-phonon scattering and randomly sampled four-phonon processes, after a fit of force constants to given forces (22 atoms, 294 three-phonon q-points): 5.5 min on 16 vCPUs (AMD EPYC).", "Together these used 6.8 vCPU-hours."]}}